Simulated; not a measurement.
{"formula": "CsLi2ICl2", "space_group": "P2_1/m", "property": "electric field gradients and quadrupole couplings", "method": {"name": "r²SCAN+rVV10", "program": "dft", "known_error": "In our tests on 74 crystals, 83 quadrupole couplings of various elements lay typically 10% from the measured ones, and within 25% four times in five, though small ones can be far off."}, "notes": ["The gradients are for atoms at rest. Vzz is the tensor's principal value of largest size. A coupling is the size of eQVzz/h, for the isotope's tabulated quadrupole moment Q (Stone, IAEA, INDC(NDS)-0833, 2021). A site's number counts its element's sites in the structure's order.", "Spin–orbit coupling is left out, which can move the gradients at and beside I. In our tests it moved some heavy elements' by next to nothing, and Bi's in Bi₂Se₃ by over half.", "The remaining notes are on the crystal's structure and ground state.", "The gap of a halide in r²SCAN+rVV10 is typically 25 to 35% too narrow, by our tests.", "With spin–orbit coupling a gap in r²SCAN+rVV10 is usually too narrow, so it needn't be nearer the real one than the gap without."], "caution": "Some of these results are doubtful; see the notes after them.", "structure": {"cell": {"a": 7.544, "b": 5.995, "c": 8.269, "beta": 105.97}, "sites": [["Cs", "2e", 0.1568, 0.25, 0.328], ["Li", "4f", 0.3549, 0.001, 0.8007], ["I", "2e", 0.6779, 0.25, 0.9221], ["Cl", "2e", 0.12, 0.25, 0.7366], ["Cl", "2e", 0.6393, 0.25, 0.4026]], "relaxed_in": "r²SCAN+rVV10", "starting_structure": "a calculated one from the Alexandria database"}, "values": {"sites": {"Cs": {"Vzz_1e21_V_per_m2": 2.07, "asymmetry": 0.8, "isotope": "133Cs", "quadrupole_coupling_size_MHz": 0.172, "highest_NQR_line_MHz": 0.034}, "Li": {"Vzz_1e21_V_per_m2": -0.13, "asymmetry": 0.82, "isotope": "7Li", "quadrupole_coupling_size_MHz": 0.126, "highest_NQR_line_MHz": 0.07}, "I": {"Vzz_1e21_V_per_m2": 1.48, "asymmetry": 0.56, "isotope": "127I", "quadrupole_coupling_size_MHz": 24.7, "highest_NQR_line_MHz": 7.03}, "Cl1": {"Vzz_1e21_V_per_m2": -2.27, "asymmetry": 0.09, "Vzz_axis": "along c", "isotope": "35Cl", "quadrupole_coupling_size_MHz": 4.49, "highest_NQR_line_MHz": 2.25}, "Cl2": {"Vzz_1e21_V_per_m2": -1.89, "asymmetry": 0.27, "Vzz_axis": "at 90° to its shortest bond (to Li)", "isotope": "35Cl", "quadrupole_coupling_size_MHz": 3.73, "highest_NQR_line_MHz": 1.89}}}, "ground_state": {"method": "r²SCAN+rVV10", "program": "dft", "energy_above_hull_meV_per_atom": 79, "magnetic_order": "none"}, "notes_on_the_results": {"notes": ["By Löwdin's projections, Cl1's p orbital along the axis of Vzz holds 1.90 electrons, and the two across it 1.88 each on average; Cl2's p orbital along the axis of Vzz holds 1.89 electrons, and the two across it 1.89 each on average. These counts move charge from anions to cations, so they compare only between sites with like neighbours, and to about 0.03 electron. In our tests an imbalance of under 0.2 electron followed the gradient poorly.", "Where the asymmetry is near 1, Vzz's sign and axis say little."]}, "run_times": {"this_property": ["r²SCAN+rVV10 single point with electric field gradients (12 atoms, 120 k-points): 14 s on 16 vCPUs (Intel Xeon).", "r²SCAN+rVV10 single point (12 atoms, 120 k-points): 13 s on 16 vCPUs (Intel Xeon).", "Together these used 7.2 vCPU-minutes."]}}